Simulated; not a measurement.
{"formula": "Ba3Mg2Cu2Sb4", "space_group": "P-3m1", "property": "Seebeck coefficient against doping and temperature", "of": {"carriers": "holes"}, "method": {"name": "Boltzmann equation at a constant relaxation time, on r²SCAN's bands with spin–orbit coupling and without rVV10", "program": "The DFT code and BoltzTraP2 26.3.1", "known_error": "In our tests on 18 doped crystals with gaps under 1 eV in r²SCAN, it missed 76 measured coefficients by 24 μV/K in the median, and nine in ten by under 100. Our checks add no k-points between the lines that a note describes, so a value can occasionally be off by several times what they show, above all where many bands cross near an edge, as in a supercell."}, "notes": ["The undoped values hang on the gap, and the coefficient above all on the assumption that electrons and holes have the same relaxation time. At 300 K they hold only for a perfect crystal, since a real one's defects can outnumber so few carriers.", "Each mass is that of one parabolic band with as many holes and the same conductivity or Seebeck coefficient. Those are of the holes alone, and count the undoped crystal's own among them.", "While one sign of carrier conducts, the coefficient depends on how the relaxation time changes with energy, and not on its length. The second set of values has scattering in proportion to the density of states, which in doped crystals missed measurements by more, nearly always falling short, and sometimes had the wrong sign.", "Doping only moves the Fermi level in the static crystal's bands, which is crude at 10²¹ per cm³. Phonon drag and polarons are left out, and whether the crystal can be so doped or so heated isn't calculated.", "The remaining notes are on the crystal's structure and ground state.", "With spin–orbit coupling a gap in r²SCAN+rVV10 is usually too narrow, so it needn't be nearer the real one than the gap without."], "caution": "Some of these results are doubtful; see the notes after them.", "structure": {"cell": {"a": 4.66, "c": 17.629}, "sites": [["Ba", "1a", 0, 0, 0], ["Ba", "2c", 0, 0, 0.2658], ["Mg", "2d", "1/3", "2/3", 0.4435], ["Cu", "2d", "1/3", "2/3", 0.8667], ["Sb", "2d", "1/3", "2/3", 0.1328], ["Sb", "2d", "1/3", "2/3", 0.6082]], "relaxed_in": "r²SCAN+rVV10", "starting_structure": "a calculated one, made by putting other elements into a structure from the Materials Project or the Crystallography Open Database and relaxing it with the learned potential PET-OMat"}, "values": {"net_doping_per_cm3": [1e+18, 1e+19, 1e+20, 1e+21], "seebeck_coefficient_microvolt_per_K": {"300 K": [311, 135, 53, null], "600 K": [139, 196, 97, null], "900 K": [61, 115, 134, null]}, "seebeck_coefficient_with_scattering_by_density_of_states_microvolt_per_K": {"300 K": [254, 89, 14, null], "600 K": [232, 152, 34, null], "900 K": [167, 150, 58, null]}, "seebeck_coefficient_by_axis_microvolt_per_K": {"a": {"300 K": [313, 136, 53, null], "600 K": [149, 199, 98, null], "900 K": [68, 120, 135, null]}, "c": {"300 K": [260, 85, 35, null], "600 K": [-158, 80, 61, null], "900 K": [-192, -126, 76, null]}}, "conductivity_over_relaxation_time_1e18_per_ohm_m_s": {"300 K": [0.14, 1.3, 7.2, null], "600 K": [0.45, 1.1, 7.3, null], "900 K": [1.7, 1.9, 7.0, null]}, "conductivity_over_relaxation_time_by_axis_1e18_per_ohm_m_s": {"a": {"300 K": [0.21, 1.8, 11, null], "600 K": [0.65, 1.6, 11, null], "900 K": [2.4, 2.8, 10, null]}, "c": {"300 K": [0.012, 0.08, 0.24, null], "600 K": [0.044, 0.061, 0.22, null], "900 K": [0.13, 0.12, 0.21, null]}}, "undoped_seebeck_coefficient_microvolt_per_K": {"300 K": 278, "600 K": 102, "900 K": 53}, "undoped_seebeck_coefficient_with_scattering_by_density_of_states_microvolt_per_K": {"300 K": 471, "600 K": 242, "900 K": 169}, "undoped_seebeck_coefficient_by_axis_microvolt_per_K": {"a": {"300 K": 310, "600 K": 114, "900 K": 60}, "c": {"300 K": -241, "600 K": -205, "900 K": -199}}, "undoped_conductivity_over_relaxation_time_1e18_per_ohm_m_s": {"300 K": 0.011, "600 K": 0.41, "900 K": 1.6}, "undoped_conductivity_over_relaxation_time_by_axis_1e18_per_ohm_m_s": {"a": {"300 K": 0.016, "600 K": 0.59, "900 K": 2.4}, "c": {"300 K": 0.002, "600 K": 0.046, "900 K": 0.14}}, "undoped_carriers_of_each_sign_per_cm3": {"300 K": 6.1e+16, "600 K": 2.9e+18, "900 K": 1.4e+19}, "fermi_level_below_the_valence_band_top_eV": {"300 K": [-0.03, 0.05, 0.23, null], "600 K": [-0.06, 0.01, 0.22, null], "900 K": [-0.02, 0.0, 0.19, null]}, "conductivity_mass_in_electron_masses": {"300 K": [0.2, 0.23, 0.39, null], "600 K": [0.26, 0.28, 0.39, null], "900 K": [0.33, 0.34, 0.41, null]}, "seebeck_mass_in_electron_masses": {"300 K": [0.24, 0.24, 0.38, null], "600 K": [0.26, 0.27, 0.37, null], "900 K": [0.31, 0.32, 0.39, null]}, "highest_power_factor_over_relaxation_time_1e10_W_per_m_K2_s": {"300 K": 2.4, "600 K": 7.3, "900 K": 14}, "doping_at_that_power_factor_per_cm3": {"300 K": 1e+20, "600 K": 2e+20, "900 K": 3e+20}, "seebeck_coefficient_at_that_power_factor_microvolt_per_K": {"300 K": 48, "600 K": 82, "900 K": 97}, "with_a_coefficient_of_at_least_100_microvolt_per_K": {"highest_power_factor_over_relaxation_time_1e10_W_per_m_K2_s": {"300 K": 2.3, "600 K": 6.7, "900 K": 14}, "doping_at_that_power_factor_per_cm3": {"300 K": 7e+18, "600 K": 9e+19, "900 K": 2e+20}, "seebeck_coefficient_at_that_power_factor_microvolt_per_K": {"300 K": 159, "600 K": 100, "900 K": 100}}, "gap_of_these_bands_eV": 0.28}, "ground_state": {"method": "r²SCAN+rVV10", "program": "dft", "energy_above_hull_meV_per_atom": 8, "magnetic_order": "none"}, "notes_on_the_results": {"notes": ["The undoped crystal's own electrons and holes change the coefficient by 10 μV/K or more up to 10¹⁹ per cm³ at 600 K and up to 10¹⁹ at 900 K, and the second set's often at heavier doping and lower temperature too. Those values hang on the gap, and on giving electrons and holes the same relaxation time. r²SCAN usually makes a gap too narrow. HSE06 gives these bands a gap of 0.56 eV.", "The bands have a gap of 0.28 eV, against a gap of 0.40 eV without spin–orbit coupling.", "The sums count the calculated bands' states within 1.2 eV of the band edges, with BoltzTraP2's limit on the Fermi function's argument (fd._FD_XMAX) set to 60. For the second set, our script finds the mean squared velocity at each energy in bins of 0.005 meV, on up to eight randomly shifted k-meshes.", "BoltzTraP2 interpolated the bands from 1,020 k-points that symmetry leaves distinct, and misses further points near the edges by about 1 meV. The crystal's lattice planes lie up to 17.6 Å apart, so each k-point near a band edge was put on a line of 16 across the zone, at right angles to those planes. As a check, the sums were repeated with lines of half as many, and with a Fourier series that is smoother from one line to the next, and on a coarser mesh of the interpolated bands, each time with other random shifts. That changes the given tables of Seebeck coefficients and conductivities by 2% or less, with a coefficient's size taken as at least 86 μV/K and at most 500.", "A null Seebeck coefficient at one doping is where the Fermi level would lie over 0.5 eV beyond the gap, which wasn't calculated.", "The values without an axis are for grains of all orientations side by side. It can conduct under 5% as well along c as it does at best, so the coefficient there is of little use, and a few carriers of the other sign can set it.", "The highest power factor is sought among the dopings of 10¹⁷ to 10²¹ per cm³ that give the coefficient the carriers' own sign, and leave the Fermi level within 0.5 eV of the gap. At 300, 600 and 900 K its coefficient is under 100 μV/K in size, so the carriers' own conduction of heat would leave a poor thermoelectric.", "The remaining notes are on the crystal's structure and ground state.", "In r²SCAN+rVV10, a gap as narrow as this crystal's is often half the real one, or less."]}, "run_times": {"this_property": ["r²SCAN single point, 2 runs (11 atoms): 7 s (36 k-points) and 17 s (144 k-points) on 4 vCPUs (AMD EPYC).", "r²SCAN single point with band energies (11 atoms, 98 k-points, bands at 73 k-points): 12 s on 16 vCPUs (AMD EPYC).", "r²SCAN single point with band energies (11 atoms, 98 k-points, bands at 30 k-points): 20 s on 4 vCPUs (AMD EPYC).", "r²SCAN+SOC single point with band energies, 4 runs (11 atoms, 98 k-points): from 8 s (bands at 8 k-points) to 69 s (bands at 94 k-points) on 16 vCPUs, summing to 2.3 min.", "r²SCAN+SOC single point with band energies, 4 runs (11 atoms, 98 k-points, bands at 215 k-points): 78 s to 6.2 min each on 16 vCPUs (Intel Xeon), summing to 13 min.", "BoltzTraP2, band interpolation and Boltzmann transport, 4 runs (11 atoms, 9 bands): from 26 s (516 irreducible k-points) to 41 s (1,020 irreducible k-points) on 4 vCPUs (Intel Xeon), summing to 2.1 min.", "Together these used 4.4 vCPU-hours."]}}